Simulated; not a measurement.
{"formula": "V3Pd", "space_group": "Cmmm", "property": "electric field gradients and quadrupole couplings", "method": {"name": "r²SCAN", "program": "our DFT code", "known_error": "In our tests on 74 crystals, none a known magnet or with a U, 83 quadrupole couplings lay typically 10% from the measured ones, but small ones can be far off, and in four salts with nearly degenerate d orbitals Fe's Mössbauer splittings were mostly 1.6 to 3 times too large."}, "notes": ["The gradients are for atoms at rest. Vzz is the tensor's principal value of largest size. A coupling is the size of eQVzz/h, for the isotope's tabulated quadrupole moment Q (Stone, IAEA, INDC(NDS)-0833, 2021). A site's number counts its element's sites in the structure's order.", "The gradient at Pd is what is left of large parts that cancel. In our repeats of gradients over 0.3 × 10²¹ V/m² that passed our other checks, our DFT code's and VASP's sizes differed by over a quarter at 3 of 36 sites of Pd and 12 of 55 of Pt.", "The gradients are those of the magnetic state, whose order, uneven filling of the orbitals or slight distortion can give a site a gradient or an asymmetry that the structure's symmetry forbids. Where it makes a site's atoms differ, the largest is given. An NQR line leaves out the hyperfine field of that order, which would split it."], "caution": "Some of these results are doubtful; see the notes after them.", "structure": {"cell": {"a": 3.107, "b": 4.292, "c": 8.265}, "sites": [["V", "2a", 0, 0, 0], ["V", "4l", 0, 0.5, 0.2416], ["Pd", "2d", 0, 0, 0.5]], "relaxed_in": "r²SCAN", "starting_structure": "a guess, made by putting other elements into another crystal's structure, and relaxing or resizing it with learned potentials"}, "values": {"sites": {"V1": {"Vzz_1e21_V_per_m2": -0.72, "asymmetry": 0.74, "Vzz_axis": "along b", "isotope": "51V", "quadrupole_coupling_size_MHz": 0.901, "highest_NQR_line_MHz": 0.182}, "V2": {"Vzz_1e21_V_per_m2": -1.74, "asymmetry": 0.27, "Vzz_axis": "at 53° to its shortest bond (to V)", "isotope": "51V", "quadrupole_coupling_size_MHz": 2.19, "highest_NQR_line_MHz": 0.466}, "Pd": {"Vzz_1e21_V_per_m2": -5.95, "asymmetry": 0.34, "isotope": "105Pd", "quadrupole_coupling_size_MHz": 95.0, "highest_NQR_line_MHz": 27.9}}}, "ground_state": {"method": "r²SCAN", "program": "our DFT code", "energy_above_hull_meV_per_atom": 46, "magnetic_order": "antiferromagnetic", "kind_of_order_is_decided_in_this_method": false}, "notes_on_the_results": {"notes": ["By Löwdin's projections, V1's d orbitals hold 4.01 electrons, and dxy + dx²−y² − (dxz + dyz)/2 − dz² is +0.09, with z along the axis of Vzz; V2's d orbitals hold 3.95 electrons, and dxy + dx²−y² − (dxz + dyz)/2 − dz² is −0.07, with z along the axis of Vzz. These counts move charge from anions to cations, so they compare only between sites with like neighbours, and to about 0.03 electron. A positive imbalance makes Vzz more positive, but uneven p orbitals, which aren't counted, often outweigh it.", "At Pd, a coarser mesh of k-points may change the gradient by up to a quarter, or by 0.04 × 10²¹ V/m² where it is small.", "The remaining notes are on the crystal's structure and ground state.", "Another structure of this formula, a measured one (COD 1523039) in space group Pm-3n, lies 42 meV per atom below the crystal.", "The magnetic order is undecided, since the lowest states are too close to rank with confidence. Only some starts reach its moments, and DFT often gives such a metal moments that the real one lacks, so this one's may not be real.", "In its magnetic order, a distortion strains the crystal by up to 0.4%, which is averaged out in the structure that is given."]}, "run_times": {"this_property": ["Our DFT code, r²SCAN single point with electric field gradients, 2 runs (8 atoms, spin-polarised): 99 s (1,680 k-points) and 3.2 min (3,888 k-points) on 16 vCPUs (Intel Xeon).", "Our DFT code, r²SCAN single point (8 atoms, 2,352 k-points, spin-polarised): 2.6 min on 16 vCPUs (Intel Xeon).", "Together these used 2.0 vCPU-hours."]}}